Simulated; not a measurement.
{"formula": "CoTi3Se6", "space_group": "R-3", "property": "altermagnetism and spin splitting", "method": {"name": "r²SCAN", "program": "dft", "known_error": "Its classing of a given order agreed with a second analysis for all 137 antiferromagnets in our tests, so it is as sure as the calculated order and structure."}, "notes": ["The remaining notes are on the crystal's structure and ground state.", "Without a U, r²SCAN can turn an insulating sulfide or selenide with moments into a metal, as r²SCAN did GaV₄S₈ in our tests, though most such metals had no gap in HSE06 either.", "r²SCAN can give a metal moments that are too large, or that the real one lacks, and can choose the wrong order.", "r²SCAN puts the magnetic metals Cr, Fe and Co too low in energy beside many of their compounds, so this crystal's energy above the hull may be too high."], "values": {"is_altermagnet": false, "largest_spin_moment_within_a_sphere_μB": 1.86}, "structure": {"cell": {"a": 6.197, "c": 17.945}, "sites": [["Co", "3a", 0, 0, 0], ["Ti", "3b", 0, 0, 0.5], ["Ti", "6c", 0, 0, 0.1657], ["Se", "18f", 0.0016, 0.333, 0.4149]], "relaxed_in": "r²SCAN", "starting_structure": "a calculated one from the Open Quantum Materials Database"}, "ground_state": {"method": "r²SCAN", "program": "dft", "energy_above_hull_meV_per_atom": 6, "magnetic_order": "antiferromagnetic"}, "notes_on_the_results": {"notes": ["In the calculated order, spins are opposed in 2/3 of the Co–Co pairs at 6.20 Å and in 1/3 at 6.97 Å. The real crystal's pattern can be another.", "It isn't an altermagnet, since a translation takes one spin's atoms to the other's, which makes the two spins' bands the same at every k-point. None of the orders that were searched is one."]}}